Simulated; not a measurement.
{"formula": "Ba6Au5P", "space_group": "Immm", "property": "Bader charges", "method": {"name": "r²SCAN, with Bader's analysis of the density", "program": "our DFT code", "known_error": "In our tests on over 100 crystals, our DFT code's and VASP's mean charges of an element differed by 0.01 e in the median, and by about 0.3 e at most, in perchlorates, where our DFT code's match a calculation with all the electrons."}, "notes": ["Sites are numbered by element in the order of the structure's list, and are given only where an element's atoms differ by 0.05 e or more.", "A Bader charge is not an oxidation state: in a salt it's usually smaller, and in an alloy it also counts how the atoms share the space.", "Our own script averages the atoms' charges, and gives any maximum of the density on a bond between two like atoms of a non-metal or metalloid to those atoms.", "Electrons between the atoms, as in an electride, count as an atom's unless the density has a maximum there.", "The values leave out spin–orbit coupling."], "structure": {"cell": {"a": 5.593, "b": 7.947, "c": 16.963}, "sites": [["Ba", "4g", 0, 0.2631, 0], ["Ba", "8l", 0, 0.2446, 0.3382], ["Au", "2b", 0, 0.5, 0.5], ["Au", "4i", 0, 0, 0.167], ["Au", "4j", 0.5, 0, 0.3236], ["P", "2c", 0.5, 0.5, 0]], "relaxed_in": "r²SCAN", "starting_structure": "a calculated one from the Alexandria database"}, "values": {"mean_charges_e": {"Ba": 1.26, "Au": -1.17, "P": -1.73}, "charges_of_unlike_sites_e": {"Au1": -1.16, "Au2": -1.2, "Au3": -1.14}, "mean_basin_volumes_Å3": {"Ba": 27.1, "Au": 35.7, "P": 35.6}}, "ground_state": {"method": "r²SCAN", "program": "our DFT code", "energy_above_hull_meV_per_atom": 44, "magnetic_order": "none"}, "run_times": {"this_property": ["Our DFT code, r²SCAN single point with Bader charges (12 atoms, 243 k-points): 17 s on 16 vCPUs (AMD EPYC)."]}}